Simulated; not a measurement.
{"formula": "TaFe2Pt", "space_group": "I-4m2", "property": "orbital make-up of the electronic states", "method": {"name": "r²SCAN, with Löwdin's projections of the states", "program": "our DFT code", "known_error": "In our tests on 61 crystals, our DFT code and VASP agreed within 0.05 eV on a centre and 1 point on a share nine times in ten, but another choice of orbitals often changes a share by 10 to 60% of itself, and typically moves a centre by 0.1 eV, or by 0.3 for an early metal's d and 0.7 for a metal's p."}, "notes": ["Our DFT code projects the states on free atoms' orbitals, made orthogonal by Löwdin's method, and our own script averages over energy, so counts and shares are approximate.", "A shell's centre is the mean energy of the middle 80% of its filled states, over all its element's atoms, and its marks are the means around their 10% and 90% points. Its count includes its share of the bonds, so a formally empty shell has one too.", "Energies are from the Fermi level, and states are counted down to −12 eV, or −17 for Ta 5d. A shell may have gaps between its marks, so its centre is a mean and needn't be a level. Weight in a distant band can pull a mark far out, and the centre too.", "Densities of states are of both spins, and are converged to about 5%, except beside narrow peaks and in dips. Those at the Fermi level are averaged over about 0.1 eV, so beside a steep edge they take in its tail.", "The rest of the states lies in shells that aren't named, such as most elements' outer s, or in no orbital, as between the atoms. Most metals' empty p shells aren't projected on, so their neighbours' counts and shares take in part of that weight.", "These states are calculated without spin–orbit coupling, which would split Pt 5d and Ta 5d.", "The remaining notes are on the crystal's structure and ground state.", "r²SCAN puts the magnetic metals Cr, Fe and Co too low in energy beside many of their compounds, so one that has been made can seem unstable, most of all where that element is among its competing phases.", "r²SCAN can give a metal moments that are too large, or that the real one lacks, and can choose the wrong order."], "structure": {"cell": {"a": 3.766, "c": 7.927}, "sites": [["Ta", "2a", 0, 0, 0], ["Fe", "2b", 0, 0, 0.5], ["Fe", "2c", 0, 0.5, 0.25], ["Pt", "2d", 0, 0.5, 0.75]], "relaxed_in": "r²SCAN", "starting_structure": "a calculated one from the Alexandria database"}, "values": {"filled_shells": {"Ta 5d": {"electrons_per_atom": 4.1, "centre_eV": -3.11, "lower_mark_eV": -5.8, "upper_mark_eV": -0.8}, "Fe 3d": {"electrons_per_atom": 6.7, "centre_eV": -2.63, "lower_mark_eV": -4.9, "upper_mark_eV": -0.8}, "Pt 5d": {"electrons_per_atom": 8.9, "centre_eV": -4.43, "lower_mark_eV": -5.8, "upper_mark_eV": -1.9}}, "states_at_the_fermi_level_per_eV_per_atom": 0.66, "mean_states_per_eV_per_atom_in_ranges_from_the_fermi_level": {"−1.5 to 0 eV": 0.85, "−0.3 to 0 eV": 0.58, "0 to 0.3 eV": 0.62, "0 to 1.5 eV": 0.82}, "shares_at_the_fermi_level_percent": {"Fe 3d": 62, "Ta 5d": 19, "Pt 5d": 6, "the rest": 12}, "states_at_the_fermi_level_per_eV_per_atom_of_its_element": {"Ta 5d": 0.52, "Fe 3d": 0.83, "Pt 5d": 0.16}}, "ground_state": {"method": "r²SCAN", "program": "our DFT code", "energy_above_hull_meV_per_atom": 55, "magnetic_order": "ferromagnetic"}, "notes_on_the_results": {"notes": ["Within 1.5 eV of the Fermi level the density of states, per eV and atom and averaged over about 0.1 eV, is highest (1.55) at the lower end of that range. Within 1.5 eV of the Fermi level it is lowest (0.45) at +0.50 eV."]}, "run_times": {"this_property": ["Our DFT code, r²SCAN single point with density of states (4 atoms, 10×10×10 k-mesh, 19×19×19 k-mesh for the density of states, spin-polarised): 54 s on 16 vCPUs (Intel Xeon)."]}}